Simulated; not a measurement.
{"formula": "MnH2Se2O8", "space_group": "P2_1/c", "property": "magnetic ground state among collinear orders", "method": {"name": "r²SCAN+U (U = 1.7 eV on Mn)", "program": "dft", "known_error": "On oxides and halides with a U in our tests, it told rightly whether a magnet has a net moment or is an antiferromagnet in 158 of 184, missed measured ordered moments by 0.3 μB on average, and gave an order to 10 of 11 that really have none. Its competing phases and elements may have used any of our builds. Put on one zero, their energies agreed within 0.13 meV per atom in nine of ten, but about one magnetic run in fifty ended in another state."}, "notes": ["The moments are spins alone, and a site's is that within a sphere whose radius is about 0.4 of its atom's shortest bond.", "In our tests on oxides of divalent Mn or Ni, the gap in r²SCAN with a U was mostly too narrow, by up to 1.8 eV."], "caution": "Some of these results are doubtful; see the notes after them.", "values": {"magnetic_order": "antiferromagnetic", "kind_of_order_is_decided_in_this_method": true, "net_moment_μB_per_formula_unit": 0.0, "site_moments_μB": {"Mn": [4.24, -4.24]}, "list_of_orders": [{"order": "the ground state's order (spins opposed in all of the Mn–Mn pairs at 4.89 Å, none at 5.25 Å and none at 5.52 Å)", "energy_meV_per_magnetic_atom": -8.4}, {"order": "spins opposed in none of the Mn–Mn pairs at 4.89 Å, all at 5.25 Å and half at 5.52 Å", "energy_meV_per_magnetic_atom": -7.1}, {"order": "spins opposed in none of the Mn–Mn pairs at 4.89 Å, all at 5.25 Å and all at 5.52 Å", "energy_meV_per_magnetic_atom": -6.6}, {"order": "spins opposed in all of the Mn–Mn pairs at 4.89 Å, all at 5.25 Å and none at 5.52 Å", "energy_meV_per_magnetic_atom": -6.0}, {"order": "parallel spins", "energy_meV_per_magnetic_atom": 0}]}, "structure": {"cell": {"a": 6.894, "b": 10.453, "c": 9.908, "beta": 109.96}, "sites": [["Mn", "4e", 0.1342, 0.0278, 0.3031], ["H", "4e", 0.3, 0.037, 0.8989], ["H", "4e", 0.3104, 0.7124, 0.6938], ["Se", "4e", 0.1301, 0.1805, 0.9863], ["Se", "4e", 0.3411, 0.581, 0.1477], ["O", "4e", 0.0722, 0.6325, 0.6496], ["O", "4e", 0.0941, 0.1679, 0.1389], ["O", "4e", 0.1974, 0.6029, 0.9809], ["O", "4e", 0.1997, 0.5263, 0.2399], ["O", "4e", 0.2046, 0.177, 0.4608], ["O", "4e", 0.3267, 0.0757, 0.9963], ["O", "4e", 0.4311, 0.7294, 0.2158], ["O", "4e", 0.4518, 0.5029, 0.8226]], "relaxed_in": "r²SCAN+U (U = 1.7 eV on Mn)", "starting_structure": "a measured one from the Crystallography Open Database"}, "ground_state": {"method": "r²SCAN+U", "program": "dft", "energy_above_hull_meV_per_atom": 30}, "notes_on_the_results": {"notes": ["By their coarse meshes of k-points, the list's energies can be several meV off.", "Spins are opposed in all of the Mn–Mn pairs at 4.89 Å and in none at 5.25 Å. The spins form alternating (1 0 −2) layers, 4.6 Å apart.", "This is the lowest state found from 13 collinear starts. The list's distances and energies, per Mn, are from rougher runs with fewer k-points, on the structure relaxed from parallel spins. With the full k-points, and relaxed only where that promised a gain, this state lies 8.4 meV per Mn below parallel spins. Relaxing this order promised next to no gain, so its structure is the one to which the parallel start relaxed. The list leaves out further states, from −5.8 up."]}}